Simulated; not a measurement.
{"formula": "Zr2CuGe4", "space_group": "Cmcm", "property": "shifts of the vibrations at Γ with pressure", "method": {"name": "harmonic modes at Γ, from force constants by perturbation theory in r²SCAN, in cells with 2% less and more volume, with the shape and atoms relaxed", "program": "The DFT code, with our own scripts for the modes and their slopes", "known_error": "In our only test on a metal, Sb, the slope was nearly twice the measured one, while in 14 insulators without moments, half of 62 measured slopes, all under 10 cm⁻¹ per GPa, were met within 0.4."}, "notes": ["A Grüneisen parameter is −d ln ν/d ln V, and a slope is that times the frequency over the bulk modulus, both at zero pressure and 0 K.", "In our tests, two codes' Grüneisen parameters differed by up to 0.15 for lines above 170 cm⁻¹, and mostly by up to 0.4 for those from 90 to 150, and none under 90 was compared. For a line near 90 cm⁻¹ that pressure softens fast, they were −5.9 and −4.4.", "In our tests on 20 non-magnetic metals in r²SCAN, 1.5 times the k-points along each axis changed the highest line's Grüneisen parameter by 3% or less in 18, and by 10 and 14% in the other two.", "The k-points can move a metal's low modes far: in our tests a denser mesh raised one by half in one metal, and made a large imaginary one real in another."], "caution": "Some of these results are doubtful; see the notes after them.", "structure": {"cell": {"a": 3.798, "b": 33.625, "c": 3.776}, "sites": [["Zr", "4c", 0, 0.0479, 0.25], ["Zr", "4c", 0, 0.322, 0.25], ["Cu", "4c", 0, 0.7499, 0.25], ["Ge", "4c", 0, 0.2035, 0.25], ["Ge", "4c", 0, 0.4737, 0.25], ["Ge", "4c", 0, 0.6133, 0.25], ["Ge", "4c", 0, 0.8864, 0.25]], "relaxed_in": "r²SCAN", "starting_structure": "a calculated one from the Materials Project"}, "values": {"highest_mode_slope_cm-1_per_GPa": 3.9, "highest_mode_gruneisen_parameter": 1.81, "least_gruneisen_parameter_of_modes_from_50_cm-1": 1.34, "modes": [{"frequency_cm-1": 62, "symmetry": "B1g", "allowed_in": "Raman", "gruneisen_parameter": 1.9, "slope_cm-1_per_GPa": 1.0, "kinetic_energy_and_motion": "Ge 72%, Zr 27%"}, {"frequency_cm-1": 63, "symmetry": "B3g", "allowed_in": "Raman", "gruneisen_parameter": 1.9, "slope_cm-1_per_GPa": 1.0, "kinetic_energy_and_motion": "Ge 70%, Zr 29%"}, {"frequency_cm-1": 67, "symmetry": "B3u", "allowed_in": "infrared", "gruneisen_parameter": 1.6, "slope_cm-1_per_GPa": 0.9, "kinetic_energy_and_motion": "Ge 44%, Zr 33%, Cu 23%"}, {"frequency_cm-1": 68, "symmetry": "B1u", "allowed_in": "infrared", "gruneisen_parameter": 1.6, "slope_cm-1_per_GPa": 0.9, "kinetic_energy_and_motion": "Ge 44%, Zr 33%, Cu 23%"}, {"frequency_cm-1": 88, "symmetry": "B2u", "allowed_in": "infrared", "gruneisen_parameter": 1.5, "slope_cm-1_per_GPa": 1.1, "kinetic_energy_and_motion": "Ge 65%, Cu 23%"}, {"frequency_cm-1": 94, "symmetry": "Ag", "allowed_in": "Raman", "gruneisen_parameter": 1.9, "slope_cm-1_per_GPa": 1.4, "kinetic_energy_and_motion": "Ge 57%, Zr 43%"}, {"frequency_cm-1": 103, "symmetry": "B1u", "allowed_in": "infrared", "gruneisen_parameter": 1.9, "slope_cm-1_per_GPa": 1.6, "kinetic_energy_and_motion": "Ge 84%"}, {"frequency_cm-1": 103, "symmetry": "B3u", "allowed_in": "infrared", "gruneisen_parameter": 1.9, "slope_cm-1_per_GPa": 1.6, "kinetic_energy_and_motion": "Ge 83%"}, {"frequency_cm-1": 106, "symmetry": "B1g", "allowed_in": "Raman", "gruneisen_parameter": 1.8, "slope_cm-1_per_GPa": 1.6, "kinetic_energy_and_motion": "Ge 49%, Zr 45%"}, {"frequency_cm-1": 111, "symmetry": "B3g", "allowed_in": "Raman", "gruneisen_parameter": 1.6, "slope_cm-1_per_GPa": 1.5, "kinetic_energy_and_motion": "Ge 44%, Zr 43%"}, {"frequency_cm-1": 115, "symmetry": "B1g", "allowed_in": "Raman", "gruneisen_parameter": 1.9, "slope_cm-1_per_GPa": 1.8, "kinetic_energy_and_motion": "Ge 70%, Zr 21%"}, {"frequency_cm-1": 119, "symmetry": "B3g", "allowed_in": "Raman", "gruneisen_parameter": 2.1, "slope_cm-1_per_GPa": 2.0, "kinetic_energy_and_motion": "Ge 52%, Zr 46%"}, {"frequency_cm-1": 134, "symmetry": "B2u", "allowed_in": "infrared", "gruneisen_parameter": 1.4, "slope_cm-1_per_GPa": 1.6, "kinetic_energy_and_motion": "Ge 75%, Zr 19%"}, {"frequency_cm-1": 155, "symmetry": "B3u", "allowed_in": "infrared", "gruneisen_parameter": 1.9, "slope_cm-1_per_GPa": 2.4, "kinetic_energy_and_motion": "Cu 45%, Zr 43%"}, {"frequency_cm-1": 157, "symmetry": "B1u", "allowed_in": "infrared", "gruneisen_parameter": 1.8, "slope_cm-1_per_GPa": 2.3, "kinetic_energy_and_motion": "Cu 45%, Zr 44%"}, {"frequency_cm-1": 159, "symmetry": "Ag", "allowed_in": "Raman", "gruneisen_parameter": 1.5, "slope_cm-1_per_GPa": 1.9, "kinetic_energy_and_motion": "Ge 96%"}, {"frequency_cm-1": 160, "symmetry": "B2u", "allowed_in": "infrared", "gruneisen_parameter": 1.4, "slope_cm-1_per_GPa": 1.9, "kinetic_energy_and_motion": "Ge 100%"}, {"frequency_cm-1": 162, "symmetry": "B1g", "allowed_in": "Raman", "gruneisen_parameter": 2.3, "slope_cm-1_per_GPa": 3.0, "kinetic_energy_and_motion": "Ge 91%; stretches Ge–Ge"}, {"frequency_cm-1": 166, "symmetry": "B1u", "allowed_in": "infrared", "gruneisen_parameter": 2.3, "slope_cm-1_per_GPa": 3.1, "kinetic_energy_and_motion": "Ge 95%; stretches Ge–Ge"}, {"frequency_cm-1": 167, "symmetry": "B3g", "allowed_in": "Raman", "gruneisen_parameter": 2.0, "slope_cm-1_per_GPa": 2.8, "kinetic_energy_and_motion": "Ge 84%; stretches Ge–Ge"}, {"frequency_cm-1": 167, "symmetry": "Ag", "allowed_in": "Raman", "gruneisen_parameter": 1.8, "slope_cm-1_per_GPa": 2.4, "kinetic_energy_and_motion": "Cu 92%; stretches Cu–Ge"}, {"frequency_cm-1": 168, "symmetry": "B3u", "allowed_in": "infrared", "gruneisen_parameter": 2.5, "slope_cm-1_per_GPa": 3.4, "kinetic_energy_and_motion": "Ge 94%; stretches Ge–Ge"}, {"frequency_cm-1": 172, "symmetry": "Ag", "allowed_in": "Raman", "gruneisen_parameter": 1.34, "slope_cm-1_per_GPa": 1.9, "kinetic_energy_and_motion": "Ge 88%; stretches Cu–Ge"}, {"frequency_cm-1": 174, "symmetry": "B1g", "allowed_in": "Raman", "gruneisen_parameter": 2.12, "slope_cm-1_per_GPa": 3.1, "kinetic_energy_and_motion": "Cu 55%, Zr 33%"}, {"frequency_cm-1": 175, "symmetry": "B3g", "allowed_in": "Raman", "gruneisen_parameter": 2.11, "slope_cm-1_per_GPa": 3.0, "kinetic_energy_and_motion": "Cu 49%, Zr 31%, Ge 20%"}, {"frequency_cm-1": 180, "symmetry": "Ag", "allowed_in": "Raman", "gruneisen_parameter": 1.39, "slope_cm-1_per_GPa": 2.1, "kinetic_energy_and_motion": "Ge 83%, Zr 17%; stretches Ge–Ge"}, {"frequency_cm-1": 185, "symmetry": "B2u", "allowed_in": "infrared", "gruneisen_parameter": 1.79, "slope_cm-1_per_GPa": 2.7, "kinetic_energy_and_motion": "Zr 79%, Ge 20%"}, {"frequency_cm-1": 194, "symmetry": "Ag", "allowed_in": "Raman", "gruneisen_parameter": 1.98, "slope_cm-1_per_GPa": 3.2, "kinetic_energy_and_motion": "Zr 80%, Ge 19%"}, {"frequency_cm-1": 202, "symmetry": "B2u", "allowed_in": "infrared", "gruneisen_parameter": 1.66, "slope_cm-1_per_GPa": 2.8, "kinetic_energy_and_motion": "Ge 50%, Zr 30%, Cu 20%; stretches Cu–Ge"}, {"frequency_cm-1": 221, "symmetry": "Ag", "allowed_in": "Raman", "gruneisen_parameter": 1.83, "slope_cm-1_per_GPa": 3.3, "kinetic_energy_and_motion": "Zr 51%, Ge 49%"}, {"frequency_cm-1": 224, "symmetry": "B2u", "allowed_in": "infrared", "gruneisen_parameter": 1.78, "slope_cm-1_per_GPa": 3.3, "kinetic_energy_and_motion": "Cu 39%, Ge 36%, Zr 24%; stretches Cu–Ge"}, {"frequency_cm-1": 233, "symmetry": "B1u", "allowed_in": "infrared", "gruneisen_parameter": 1.89, "slope_cm-1_per_GPa": 3.6, "kinetic_energy_and_motion": "Zr 51%, Ge 49%"}, {"frequency_cm-1": 233, "symmetry": "B1g", "allowed_in": "Raman", "gruneisen_parameter": 1.68, "slope_cm-1_per_GPa": 3.2, "kinetic_energy_and_motion": "Zr 52%, Ge 48%"}, {"frequency_cm-1": 238, "symmetry": "B1u", "allowed_in": "infrared", "gruneisen_parameter": 1.7, "slope_cm-1_per_GPa": 3.3, "kinetic_energy_and_motion": "Ge 63%, Zr 26%; stretches Cu–Ge"}, {"frequency_cm-1": 238, "symmetry": "B3u", "allowed_in": "infrared", "gruneisen_parameter": 1.76, "slope_cm-1_per_GPa": 3.5, "kinetic_energy_and_motion": "Ge 64%, Zr 26%; stretches Cu–Ge"}, {"frequency_cm-1": 239, "symmetry": "B3u", "allowed_in": "infrared", "gruneisen_parameter": 2.0, "slope_cm-1_per_GPa": 4.0, "kinetic_energy_and_motion": "Zr 51%, Ge 49%"}, {"frequency_cm-1": 246, "symmetry": "B1g", "allowed_in": "Raman", "gruneisen_parameter": 1.77, "slope_cm-1_per_GPa": 3.6, "kinetic_energy_and_motion": "Ge 57%, Cu 23%, Zr 20%; stretches Cu–Ge"}, {"frequency_cm-1": 247, "symmetry": "B3g", "allowed_in": "Raman", "gruneisen_parameter": 1.74, "slope_cm-1_per_GPa": 3.5, "kinetic_energy_and_motion": "Ge 57%, Cu 23%, Zr 20%; stretches Cu–Ge"}, {"frequency_cm-1": 258, "symmetry": "B3g", "allowed_in": "Raman", "gruneisen_parameter": 1.81, "slope_cm-1_per_GPa": 3.9, "kinetic_energy_and_motion": "Ge 73%, Zr 27%; stretches Ge–Ge"}], "bulk_modulus_GPa": 121, "percent_change_of_axes_for_1_percent_of_volume": {"a": 0.29, "b": 0.42, "c": 0.28}}, "ground_state": {"method": "r²SCAN", "program": "dft", "energy_above_hull_meV_per_atom": 0, "magnetic_order": "none"}, "notes_on_the_results": {"notes": ["If it's really a metal, free electrons largely hide the infrared lines.", "A separate calculation of its harmonic spectrum, by frozen waves, found no imaginary mode at its own wavevectors."]}, "run_times": {"this_property": ["r²SCAN relaxation in a fixed cell, 6 runs (14 atoms, 400 k-points): from 20 s (2 steps) to 2.7 min (4 steps) on 16 vCPUs, summing to 5.6 min.", "r²SCAN DFPT Γ-point phonons with their ground state, 3 runs (14 atoms, 400 k-points): 67 to 85 min each on 16 vCPUs, summing to 3.7 h.", "Together these used 60 vCPU-hours."]}}